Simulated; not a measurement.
{"formula": "CaPtIn2", "space_group": "Cmcm", "property": "phonon-limited electrical resistivity", "method": {"name": "Harmonic phonons and their coupling to the electrons by linear response in PBEsol, with spin–orbit coupling, and then the Boltzmann equation, whose result our own script scales to the converged plasma energy", "program": "dft", "known_error": "In our tests on 16 heavy metals it gave 0.6 to 1.3 times the measured resistivities, and typically 0.85 times."}, "notes": ["The mesh of phonons stands for a supercell 13 Å wide. The electrons' smearing of 0.4 eV, with which the phonons were calculated, can hide a weak charge-density wave. For the sums over the Fermi surface, the phonons and their coupling were interpolated onto a much denser mesh.", "The resistivity that is given without an axis is the inverse of the conductivity's mean over directions, the mean free path is a mean too, and the plasma energy a root mean square.", "In our tests on 19 superconductors, which were without spin–orbit coupling, λ in PBEsol missed the value inferred from experiment by a factor of 1.4 on average.", "It's in PBEsol since we don't run r²SCAN's linear response with spin–orbit coupling."], "caution": "Some of these results are doubtful; see the notes after them.", "values": {"resistivity_300K_microohm_cm": 16, "resistivity_by_axis_300K_microohm_cm": {"a": 15, "b": 24, "c": 13}, "resistivity_rise_300K_percent_per_K": 0.35, "resistivity_77K_microohm_cm": 3.2, "resistivity_of_8nm_wire_along_best_of_three_axes_300K_microohm_cm": 29, "current_weighted_mean_free_path_300K_nm": 11, "drude_lifetime_300K_fs": 15, "electronic_thermal_conductivity_by_wiedemann_franz_300K_W_per_m_K": 45, "plasma_energy_eV": 4.5, "plasma_energy_by_axis_eV": {"a": 4.7, "b": 3.7, "c": 5.0}, "root_mean_square_fermi_speed_1e6_m_per_s": 0.64, "states_of_both_spins_at_fermi_level_per_eV_per_atom": 0.42, "electron_phonon_coupling_lambda": 0.29, "transport_electron_phonon_coupling": 0.29, "phonon_energy_below_which_half_of_the_transport_coupling_lies_meV": 12, "phonon_energy_below_which_half_of_the_resistivity_at_77K_lies_meV": 10}, "measured": ["Measured: resistivity 20 μΩ cm (295 K)."], "structure": {"cell": {"a": 4.425, "b": 10.468, "c": 7.831}, "sites": [["Ca", "4c", 0, 0.0669, 0.25], ["Pt", "4c", 0, 0.783, 0.25], ["In", "8f", 0, 0.3554, 0.0521]], "relaxed_in": "r²SCAN", "starting_structure": "a calculated one from the Materials Project"}, "ground_state": {"method": "r²SCAN", "program": "dft", "energy_above_hull_meV_per_atom": 0, "magnetic_order": "none"}, "notes_on_the_results": {"notes": ["The values aren't for the structure given, but for the one to which it relaxes again in PBEsol without spin–orbit coupling, where its volume is 2.3% smaller.", "In μΩ cm, the resistivity is 1207 times the transport coupling, λ_tr, over the square of the plasma energy in eV, times 0.98 for how fully 300 K excites the phonons, and times 0.99 for the rest: the current favours the states that scatter least, and the bands change within kT of the Fermi level. The rise with temperature and the value at 77 K are by Ziman's formula, which at 77 K lay 10 to 80% above the full Boltzmann equation in our tests.", "The wire is a square one along c, the best of three directions at right angles, whose walls scatter every electron diffusely. Wires in other directions may differ: in our two tests on cubic metals, they gave up to 7% more in NiAl, and about twice as much in ReO₃.", "The mean free path isn't scaled to the converged plasma energy, and its convergence with the mesh for the Fermi surface wasn't checked. With an eighth of the points on the mesh for the Fermi surface, the resistivity comes out within 1%, and the wire's differs by under 1%. The full mesh's density of states is within 3% of the converged one. The phonons' own mesh wasn't refined. At q = (0, 0, 0.5), q = (0, 1, 0.5) and q = (0.5, 0.5, 0) in the reciprocal axes of the cell that is given, where a distortion would double the primitive cell, the phonons are merely interpolated, so an instability there could be missed."]}, "run_times": {"this_property": ["PBEsol single point, 2 runs (8 atoms): 5 s (75 k-points) and 15 s (540 k-points) on 4 vCPUs (AMD EPYC).", "PBEsol relaxation (8 atoms, 240 k-points, 5 steps): 17 s on 4 vCPUs (AMD EPYC).", "PBEsol relaxation (8 atoms, 540 k-points, 4 steps): 13 s on 16 vCPUs (AMD EPYC).", "PBEsol+SOC DFPT electron–phonon coupling with its ground state, Boltzmann resistivity and Eliashberg equations (8 atoms, 324 k-points, 12-point q-mesh, 6,144-point fine k- and q-mesh): 3.7 h on 60 vCPUs (Intel Xeon).", "Together these used 224 vCPU-hours."]}}